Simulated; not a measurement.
{"formula": "NaPdPSe4", "space_group": "I4/mcm", "property": "electric field gradients and quadrupole couplings", "method": {"name": "r²SCAN+rVV10", "program": "dft", "known_error": "In our tests on 74 crystals, 83 quadrupole couplings of various elements lay typically 10% from the measured ones, and within 25% four times in five, though small ones can be far off."}, "notes": ["The gradients are for atoms at rest. Vzz is the tensor's principal value of largest size. A coupling is the size of eQVzz/h, for the isotope's tabulated quadrupole moment Q (Stone, IAEA, INDC(NDS)-0833, 2021)."], "caution": "Some of these results are doubtful; see the notes after them.", "values": {"sites": {"Na": {"Vzz_1e21_V_per_m2": 0.163, "asymmetry": 0.0, "Vzz_axis": "along c", "isotope": "23Na", "quadrupole_coupling_size_MHz": 0.411, "highest_NQR_line_MHz": 0.205}, "Pd": {"Vzz_1e21_V_per_m2": null}, "P": {"Vzz_1e21_V_per_m2": -1.13, "asymmetry": 0.0}, "Se": {"Vzz_1e21_V_per_m2": 39.0, "asymmetry": 0.82}}}, "structure": {"cell": {"a": 7.478, "c": 13.017}, "sites": [["Na", "4a", 0, 0, 0.25], ["Pd", "4d", 0, 0.5, 0], ["P", "4b", 0, 0.5, 0.25], ["Se", "16l", 0.158, 0.658, 0.1377]], "relaxed_in": "r²SCAN+rVV10", "starting_structure": "a calculated one, made by putting other elements into a structure from the Materials Project or the Crystallography Open Database and relaxing it with the learned potential PET-OMat"}, "ground_state": {"method": "r²SCAN+rVV10", "program": "dft", "energy_above_hull_meV_per_atom": 15, "magnetic_order": "none"}, "notes_on_the_results": {"notes": ["In 10²¹ V/m², Vzz comes out as −11.3 (asymmetry 0.18) at Pd. That isn't given as a value, since it's what is left of large parts that cancel, on which our codes have disagreed.", "Where the asymmetry is near 1, Vzz's sign and axis say little.", "The remaining notes are on the crystal's structure and ground state.", "At its size, the gap in r²SCAN+rVV10 is typically 20 to 40% too narrow, by our tests, and can be under half the real one."]}, "run_times": {"this_property": ["r²SCAN+rVV10 single point with electric field gradients (14 atoms, 5×5×5 k-mesh): 26 s on 4 vCPUs (Intel Xeon)."]}}